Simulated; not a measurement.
{"formula": "MnF5", "space_group": "Pnma", "property": "surface energy and band edges", "of": {"face": "(0 2 1)", "termination": "half a plane of F, with F at 0.66 Å, 2 F at 0.94 Å, Mn at 1.34 Å, 2 F at 1.75 Å, half a plane of F at 2.13 Å and F at 2.41 Å beneath it as cut"}, "method": {"name": "r²SCAN+rVV10 on a slab, with HSE06 for the band edges that are marked so", "program": "dft", "known_error": "Magnets with a gap are untested, and on ten faces of other crystals ionisation energies were on average 0.8 eV too low in r²SCAN and 0.4 eV off in HSE06, and up to 1.7 and 1.1 too low."}, "notes": ["The slab was started in the crystal's magnetic order, and no other was tried at the face.", "Layers, chains or molecules can stay where the learned potential left them, with forces under the limit, so the outer atoms' moves are unsure.", "The moments are sizes, for each element's outermost atoms, however deep those lie. Each is within a sphere whose radius is about 0.4 of its atom's shortest bond, so a change in that bond at the face changes the value by that alone.", "The cut isn't flat, but goes round some atoms.", "The cut breaks no bond between nearest neighbours.", "The slab's atoms weren't shaken in DFT, so any distortion that orders the orbitals at the face may have been missed. In our tests with a U on six faces whose ions have a choice of orbitals, shaking lowered two surface energies, by 12 and 23%.", "The slab is bare and stoichiometric. A learned potential (PET-OMat) chose its cut and starting positions, from which r²SCAN+rVV10 relaxed it, with its middle held. A reconstruction may have been missed.", "The remaining notes are on the crystal's structure and ground state.", "Without a U, the gap in r²SCAN+rVV10 of a compound with moments on an open d shell can be several times too narrow.", "r²SCAN+rVV10 can choose the wrong magnetic order, or give one to a crystal that really has none."], "caution": "Some of these results are doubtful; see the notes after them.", "structure": {"cell": {"a": 5.251, "b": 7.882, "c": 7.49}, "sites": [["Mn", "4c", 0.2635, 0.25, 0.0781], ["F", "4c", 0.0887, 0.25, 0.3048], ["F", "4c", 0.4252, 0.25, 0.8834], ["F", "4c", 0.4805, 0.25, 0.5301], ["F", "8d", 0.2266, 0.5369, 0.6191]], "relaxed_in": "r²SCAN+rVV10", "starting_structure": "a guess, made by putting other elements into another crystal's structure, and relaxing or resizing it with learned potentials", "slab": {"atoms": 120, "thickness_A": 17.4, "surface_cell": {"a": 5.25, "b": 16.93, "gamma": 90.0}}}, "values": {"surface_energy_J_per_m2": null, "ionisation_energy_eV": 9.63, "electron_affinity_eV": 9.29, "ionisation_energy_hse06_eV": 11.38, "electron_affinity_hse06_eV": 9.17, "gap_at_face_eV": 0.34, "tensile_surface_stress_averaged_over_directions_N_per_m": 0.2, "outer_atoms_move_out_from_slab_middle_A": {"F": -0.66}, "moment_within_spheres_of_topmost_atoms_μB": {"Mn": 1.65}, "their_moment_within_spheres_in_the_crystal_μB": {"Mn": 1.66}}, "ground_state": {"method": "r²SCAN+rVV10", "program": "dft", "energy_above_hull_meV_per_atom": 22, "magnetic_order": "ferromagnetic"}, "notes_on_the_results": {"notes": ["The electron affinity lies outside the usual range, so it may be wrong.", "Relaxed in a learned potential, the crystal would itself distort in this face's cell. That may have lowered the surface energy by up to 0.03 J/m², so it isn't given as a value. The slab's free planes may have distorted too, so its other values are less sure.", "In r²SCAN+U+rVV10 (U = 1.7 eV on Mn) the crystal has a gap of 0.44 eV. Here it's relaxed and cut without the U, which our slabs keep only for closed shells, or for magnets with a clear gap. The slab's d or f electrons may still have settled in other orbitals than the crystal's, which isn't checked directly.", "The remaining notes are on the crystal's structure and ground state.", "Another structure of this formula, one built by analogy with a form of CrF₅, in space group Pbcm, lies 15 meV per atom below the crystal."]}, "run_times": {"this_property": ["The learned potential PET-OMat, first guess at the structure, which DFT may not use (24 atoms): 12 s on 4 vCPUs (AMD EPYC).", "The learned potential PET-OMat, screening and relaxations of candidate slabs, 4 runs: from 2.5 min (at most 96 atoms, 1 face) to 9.6 min (at most 96 atoms, 12 faces) on 16 vCPUs (AMD EPYC), summing to 23 min.", "r²SCAN+rVV10 relaxation in a fixed cell, 14 runs (spin-polarised, cell with vacuum): from 3.2 min (72 atoms, 9 k-points, 11 steps) to 25 min (144 atoms, 15 k-points, 10 steps) on 16 vCPUs (Intel Xeon), summing to 2.8 h.", "r²SCAN+rVV10 single point, 14 runs (spin-polarised): from 19 s (24 atoms, 96 k-points) to 27 min (120 atoms, 48 k-points, cell with vacuum) on 16 vCPUs, summing to 87 min.", "r²SCAN+rVV10 single point, 2 runs (144 atoms, 40 k-points, spin-polarised, cell with vacuum): 12 to 14 min each on 32 vCPUs (Intel Xeon).", "r²SCAN+rVV10 single point with band energies, 5 runs (spin-polarised): from 8 s (24 atoms, 36 k-points, bands at 1 k-point) to 20 min (120 atoms, 48 k-points, bands at 14 k-points, cell with vacuum) on 16 vCPUs (Intel Xeon), summing to 50 min.", "r²SCAN+rVV10 single point with band energies, 2 runs (144 atoms, 40 k-points, bands at 14 k-points, spin-polarised, cell with vacuum): 21 to 24 min each on 32 vCPUs (Intel Xeon).", "HSE06 single point, 3 runs (spin-polarised): from 93 s (24 atoms, 36 k-points) to 23 min (72 atoms, 9 k-points, cell with vacuum) on 16 vCPUs (Intel Xeon), summing to 41 min.", "Together these used 137 vCPU-hours.", "These runs were for 5 cuts of its faces together."]}}